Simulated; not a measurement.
{"formula": "K2Co2Cl7", "space_group": "P2_1", "property": "relaxed structure and formation energy", "method": {"name": "r²SCAN+U+rVV10 (U = 2.3 eV on Co)", "program": "dft", "known_error": "On oxides and halides with a U in our tests, it missed measured formation enthalpies by 0.03 eV per atom and volumes by 2% on average. Its competing phases and elements may have used any of our builds. Put on one zero, their energies agreed within 0.13 meV per atom in nine of ten, but about one magnetic run in fifty ended in another state."}, "notes": ["A learned potential took the relaxation's first steps, and DFT finished it. No distortion of lower symmetry was looked for, except any that an order of spins or orbitals brings, so the crystal may be unstable against one.", "The hull is built from a list of measured and predicted phases of these elements, in the same method. Most of those were relaxed by a learned potential and then loosely by DFT, which in a few left the potential's cell as it was.", "The energies of the metals with a U, and of O₂, F₂ and Cl₂, each have a shift that is fitted to measured formation enthalpies.", "A label such as K1 counts that element's sites, in the structure's order.", "The formation energy is relative to bcc K, Co's fitted energy and Cl₂'s fitted energy.", "Our list of phases has no other structure of this formula, so none was compared.", "A non-collinear magnetic order, of which none was calculated, may be lower.", "Its gap is called direct or indirect in the zone of the magnetic cell, which is twice as large as the crystal's primitive cell and folds its bands.", "In our tests on five chlorides and bromides, the gap in r²SCAN with a U was up to 1.5 eV too narrow.", "r²SCAN+U+rVV10 can choose the wrong magnetic order, or give one to a crystal that really has none."], "caution": "Some of these results are doubtful; see the notes after them.", "structure": {"cell": {"a": 6.16, "b": 14.436, "c": 6.636, "beta": 94.02}, "sites": [["K", "2a", 0.2282, 0, 0.3338], ["K", "2a", 0.2714, 0.7156, 0.663], ["Co", "2a", 0.1081, 0.4688, 0.2009], ["Co", "2a", 0.3909, 0.2431, 0.807], ["Cl", "2a", 0.0685, 0.5974, 0.0123], ["Cl", "2a", 0.2269, 0.2101, 0.5048], ["Cl", "2a", 0.2289, 0.9203, 0.7564], ["Cl", "2a", 0.2411, 0.3489, 0.0157], ["Cl", "2a", 0.2697, 0.5028, 0.5048], ["Cl", "2a", 0.2772, 0.7954, 0.2381], ["Cl", "2a", 0.4434, 0.1143, 0.9927]], "relaxed_in": "r²SCAN+U+rVV10 (U = 2.3 eV on Co)", "before_relaxation": {"source": "a calculated one from the Alexandria database", "space_group": "P2_1/c", "cell": {"a": 6.346, "b": 15.294, "c": 7.85, "beta": 96.34}, "sites": [["K", "4e", 0.3937, 0.1506, 0.5863], ["Co", "4e", 0.1429, 0.6085, 0.3541], ["Cl", "2a", 0, 0, 0], ["Cl", "4e", 0.1078, 0.201, 0.2418], ["Cl", "4e", 0.2795, 0.5494, 0.134], ["Cl", "4e", 0.3869, 0.6735, 0.5309]]}}, "values": {"formation_energy_eV_per_atom": -1.304, "energy_above_hull_meV_per_atom": 119, "band_gap_eV": 0.17, "gap_is_direct": true, "least_direct_gap_eV": 0.17, "density_g_per_cm3": 2.51, "volume_Å3_per_atom": 26.76, "magnetic_order": "antiferromagnetic", "kind_of_order_is_decided_in_this_method": true, "net_moment_μB_per_formula_unit": 0.0, "dimensions_of_bonding": 3, "is_polar": true, "nearest_neighbours_Å": {"Co–Cl": 2.22, "K–Cl": 3.03}, "neighbours": {"K1 and K2": "7 Cl at 3.03 to 3.36 Å [distorted KCl₇ pentagonal bipyramid; more Cl from 3.98 Å]", "Co1 and Co2": "4 Cl at 2.22 to 2.31 Å [CoCl₄ tetrahedron, angles 102 to 121°]", "Cl1, Cl3, Cl6 and Cl7": "1 Co at 2.22 to 2.24 Å and 2 K at 3.03 to 3.20 Å", "Cl2 and Cl5": "1 Co at 2.23 to 2.24 Å and 3 K at 3.19 to 3.36 Å", "Cl4": "2 Co at 2.30 and 2.31 Å (173° apart)"}, "shortest_distances_of_other_pairs_Å": {"K–Co": 3.86}, "lowest_mixture_of_other_formulas": [{"formula": "KCoCl3", "space_group": "Pnma", "share_of_atoms": 0.682, "formation_energy_eV_per_atom": -1.556, "structure_is_by_analogy": true}, {"formula": "KCl3", "space_group": "Pnma", "share_of_atoms": 0.182, "formation_energy_eV_per_atom": -1.197, "structure_is_from": "our own calculations"}, {"formula": "CoCl2", "space_group": "R-3m", "share_of_atoms": 0.136, "formation_energy_eV_per_atom": -1.06, "structure_is_from": "the Materials Project"}], "energy_above_that_mixture_meV_per_atom": 119}, "notes_on_the_results": {"notes": ["The crystal's relaxation began in space group P2_1/c with 22 atoms in the primitive cell, and didn't keep that symmetry.", "Through its 4 Cl, each Co shares a corner with 1 Co (Co–Cl–Co 173°). That count leaves out K.", "Occupations of the d shells' natural orbitals, out of 1 for each spin, with U = 2.3 eV on Co: Co2, majority 1.00 × 4, 0.99 and minority 0.99, 0.86, 0.16, 0.14, 0.12; Co1, majority 1.00 × 3, 0.99 × 2 and minority 0.99, 0.88, 0.15, 0.14, 0.11.", "The electrons with a U may settle in several states, and this is the lowest that a search found in this cell."]}, "run_times": {"relaxation_and_ground_state": ["The learned potential PET-OMat, first guess at the structure, which DFT may not use (22 atoms): 8 s on 4 vCPUs (AMD EPYC).", "r²SCAN+U+rVV10 single point, 30 runs: from 10 s (22 atoms, 30 k-points, light settings) to 2.7 min (44 atoms, 96 k-points, spin-polarised) on 16 vCPUs (Intel Xeon), summing to 23 min.", "r²SCAN+U+rVV10 search for the lowest filling of the orbitals, 2 runs (22 atoms, spin-polarised, light settings): 7.2 min (6 k-points) and 24 min (4 k-points) on 4 vCPUs (Intel Xeon).", "r²SCAN+U+rVV10 search for the lowest filling of the orbitals (44 atoms, 4 k-points, spin-polarised, light settings): 1.7 min on 16 vCPUs (Intel Xeon).", "r²SCAN+U+rVV10 relaxation, 4 runs (spin-polarised): from 2.3 min (44 atoms, 18 k-points, 9 steps) to 3.8 min (22 atoms, 60 k-points, 17 steps) on 16 vCPUs (Intel Xeon), summing to 11 min.", "r²SCAN+U+rVV10 single point, 2 runs (22 atoms, 24 k-points, spin-polarised, light settings): 93 s to 1.7 min each on 16 vCPUs (Intel Xeon).", "r²SCAN+U+rVV10 single point with band energies, 2 runs (44 atoms, 96 k-points, spin-polarised): 4.0 min (bands at 17 k-points) and 5.9 min (bands at 57 k-points) on 16 vCPUs (Intel Xeon).", "Together these used 15 vCPU-hours."]}}